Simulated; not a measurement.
{"formula": "C4H8Cl3MoO2", "space_group": "P-1", "property": "effective masses", "method": {"name": "r²SCAN+rVV10 without spin–orbit coupling or phonons, as the bare bands' conductivity masses, averaged over each edge's carriers at 300 K", "program": "The DFT code and BoltzTraP2 26.3.1"}, "notes": ["A carrier's mass is the harmonic mean over directions.", "The distance to the next band is the least at one k-point, among the states within 0.1 eV of the edge.", "The moments are held in their order, which a real crystal may have lost at 300 K. Another order, even of nearly the same energy, can halve or double a heavy mass.", "Values are capped at 50 mₑ. A heavier mass is only rough, and the interpolation's noise can make it far too light.", "The remaining notes are on the crystal's structure and ground state.", "Without a U, the gap in r²SCAN+rVV10 of a compound with moments on an open d shell can be several times too narrow.", "r²SCAN+rVV10 can choose the wrong magnetic order, or give one to a crystal that really has none."], "caution": "Some of these results are doubtful; see the notes after them.", "values": {"electron_mass_mₑ": "over 50", "electron_masses_by_direction_mₑ": {"at 10° from [1−10]": "over 50", "at 17° from the normal to the ab plane": "over 50", "at 17° from [110]": "over 50"}, "electron_density_of_states_mass_mₑ": 17, "effective_density_of_conduction_states_at_300_K_per_cm3": 1.7e+21, "distance_to_the_next_conduction_band_of_its_spin_eV": 0.01, "hole_mass_mₑ": "over 50", "hole_masses_by_direction_mₑ": {"along [1−10]": "over 50", "at 7° from [11−1]": "over 50", "at 14° from [111]": "over 50"}, "hole_density_of_states_mass_mₑ": 24, "effective_density_of_valence_states_at_300_K_per_cm3": 3e+21, "distance_to_the_next_valence_band_of_its_spin_eV": 0.0}, "structure": {"cell": {"a": 6.801, "b": 7.782, "c": 8.532, "alpha": 69.64, "beta": 86.51, "gamma": 86.74}, "sites": [["Mo", "2i", 0.0452, 0.4181, 0.252], ["H", "2i", 0.0234, 0.2014, 0.7063], ["H", "2i", 0.1096, 0.1217, 0.9152], ["H", "2i", 0.3495, 0.1613, 0.5898], ["H", "2i", 0.3547, 0.9747, 0.7807], ["H", "2i", 0.3641, 0.7774, 0.2801], ["H", "2i", 0.4291, 0.4996, 0.6148], ["H", "2i", 0.4394, 0.4835, 0.828], ["H", "2i", 0.4897, 0.8425, 0.0808], ["C", "2i", 0.1478, 0.1943, 0.7834], ["C", "2i", 0.3398, 0.1234, 0.7259], ["C", "2i", 0.4023, 0.4126, 0.7447], ["C", "2i", 0.4926, 0.2213, 0.7847], ["O", "2i", 0.1684, 0.4718, 0.3894], ["O", "2i", 0.1879, 0.3847, 0.7679], ["Cl", "2i", 0.1664, 0.8003, 0.5801], ["Cl", "2i", 0.1761, 0.6379, 0.9959], ["Cl", "2i", 0.2595, 0.1951, 0.206]], "relaxed_in": "r²SCAN+rVV10", "starting_structure": "a measured one from the Crystallography Open Database"}, "ground_state": {"method": "r²SCAN+rVV10", "program": "dft", "energy_above_hull_meV_per_atom": 103, "magnetic_order": "antiferromagnetic"}, "notes_on_the_results": {"notes": ["Electrons: 53 mₑ at 10° from [1−10], 100 at 17° from the normal to the ab plane and 290 at 17° from [110], with a harmonic mean of 93. Their density-of-states mass, with all bands and valleys, is 16.5 mₑ. At the edge's own wavevector, the next band of its spin lies 0.04 eV higher. Among the states within 0.1 eV of the edge, that vertical distance falls to about 0.01 eV.", "Holes: 140 mₑ along [1−10], 680 at 7° from [11−1] and 1800 at 14° from [111], with a harmonic mean of 330. Their density-of-states mass, with all bands and valleys, is 24.5 mₑ. At the edge's own wavevector, the next band of its spin lies 0.01 eV lower. Among the states within 0.1 eV of the edge, that vertical distance falls to zero.", "The gap of these bands, 1.68 eV, is well under HSE06's, 2.87, so their edges may be other states than the real ones, or have other shapes.", "The magnetic cell is twice as large as the crystal's primitive cell. That folds the bands, so the next band can be the same one, brought from another wavevector."], "on_the_method": {"known_error": "We have no test on magnets or on crystals of molecules or on bands as narrow as its electrons' and holes', whose masses depend strongly on the functional, and whose real carriers often hop as small polarons."}}, "run_times": {"this_property": ["r²SCAN+rVV10 single point with band energies, 4 runs (72 atoms, 48 k-points, spin-polarised): from 68 s (bands at 42 k-points) to 3.5 min (bands at 320 k-points) on 16 vCPUs (AMD EPYC), summing to 9.3 min.", "BoltzTraP2, band interpolation and Boltzmann transport (72 atoms, 16 bands, 42 irreducible k-points): 5 s on 4 vCPUs (AMD EPYC).", "Together these used 2.5 vCPU-hours."]}}